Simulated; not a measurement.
{"formula": "SiP2O7", "space_group": "P6_3/m", "property": "point defect", "of": {"defect": "Al on Si's site"}, "method": {"name": "DD-RSH-CAM supercell at one k-point, with the atoms held where r²SCAN left them after a search in PBEsol, and corrected for its size", "program": "VASP 6.6.1, with our DFT code for the band gap and the permittivities, and pydefect 0.10.1 for the correction", "known_error": "Four deep acceptors' levels were 0.4 to 1.2 eV deeper than measured."}, "notes": ["Charges from +3 to −1 were calculated, in a supercell of 80 atoms whose images lie 9.4 Å apart. There, at one mean-value k-point, away from Γ, VASP relaxed 14 defect structures with PBEsol, and then, with r²SCAN, the best at each charge that the defect held. A relaxation stops, often at its first step in the second functional, once it is predicted to gain under 4 meV more in the first or 8 meV in the second, and that gain is counted. One that runs out of steps may have up to 50 meV left. The size correction (after Kumagai and Oba) uses a static permittivity of 5.6 to 6.1 by axis.", "Only the nearest neighbours are listed, so longer bonds may be left out.", "In our tests on nine oxides of Zn, Cd or main-group metals, DD-RSH-CAM's gap was always wider than the measured one, by 0.7 eV on average. So this gap may be too wide, and levels may lie nearer one edge or both than is given.", "The remaining notes are on the crystal's structure and ground state.", "A real form can lie above another if it is made at high pressure or temperature. DFT can also misrank two forms, as r²SCAN puts rutile above anatase, and hcp Co above bcc.", "The gap in r²SCAN is typically 20 to 30% too narrow, by our tests."], "caution": "Some of these results are doubtful; see the notes after them.", "values": {"host_band_gap_eV": 11.18, "stable_charges": [0, -1], "further_charges_may_be_stable": true, "transition_levels": [{"charges": "0/-1", "above_valence_band_eV": 3.01, "below_conduction_band_eV": 8.17}]}, "structure": {"cell": {"a": 4.718, "c": 12.032}, "sites": [["Si", "2b", 0, 0, 0], ["P", "4f", "1/3", "2/3", 0.12], ["O", "2c", "1/3", "2/3", 0.25], ["O", "12i", 0.0637, 0.3298, 0.086]], "relaxed_in": "r²SCAN", "starting_structure": "a measured one from the Crystallography Open Database"}, "ground_state": {"method": "r²SCAN", "program": "our DFT code", "energy_above_hull_meV_per_atom": 6, "magnetic_order": "none"}, "notes_on_the_results": {"notes": ["VASP then ran DD-RSH-CAM on three of the defect's structures and on the perfect cell, with the atoms held. Those are the states that were stable in r²SCAN or might become so, and the hybrid hasn't tested any other charge. The valence-band top is the perfect cell's highest level, moved by r²SCAN's step from its k-point to the true top, and the gap of 11.2 eV is DD-RSH-CAM's by our DFT code. DD-RSH-CAM's share of exact exchange falls from 100% at short range to 40% at long range, which is the inverse of the crystal's electronic permittivity, and is half way between at 0.3 Å.", "As the Fermi level rises through the gap, the defect's charge goes from 0 to −1. (0/−1) lies 3.01 eV above the valence-band top and 8.17 eV below the conduction-band bottom. No positive state was found to be stable in the gap (but no starting structure put a second hole into the first one's distortion).", "Counting from the valence-band top, the study from r²SCAN's energies, in HSE06's gap of 8.2 eV, has (0/−1) at 2.02 eV. That puts (0/−1) 6.17 eV below HSE06's conduction-band bottom. That study's energy at a charge of 0 isn't plain r²SCAN's, whose self-interaction tends to spread a carrier. The trapped hole's energy is taken from its orbital, as calculated in the same structure without that carrier.", "At a charge of −1, it has 6 O at 1.86 Å, where Si had 6 O at 1.77 Å. At a charge of 0, with one unpaired electron and 84% of the atoms' spin on one O, it has 6 O at 1.80 to 2.05 Å, where Si had 6 O at 1.77 Å.", "At a charge of 0, DD-RSH-CAM leaves a force of 1.3 eV/Å, net of any in the perfect cell, on an atom, so that state might gain up to some tenths of an eV by relaxing. With self-interaction taken out, the study in r²SCAN traps a hole 2.02 eV from the valence-band top, at a charge of 0. Methods can differ by half an eV or more on such a carrier, even on one structure.", "The remaining notes are on the crystal's structure and ground state.", "The crystal's relaxation began in space group P6_3 with 20 atoms in the primitive cell, and ended within 0.03 Å of the higher symmetry of space group P6_3/m.", "The crystal lies 6 meV per atom above another structure of this formula, a measured one (COD 8103663) in space group P2_1/c."]}, "run_times": {"this_property": ["Our DFT code, r²SCAN DFPT permittivity and Born charges with their ground state (20 atoms, 50 k-points, further k-points of its own for the field's response): 9 s on 16 vCPUs (AMD EPYC).", "Our DFT code, RPA@r²SCAN dielectric matrix at one q-point with its ground state (20 atoms, 4 k-points, 968 empty bands, 150 eV screening cutoff): 18 s on 16 vCPUs (AMD EPYC).", "Our DFT code, DD-RSH-CAM single point (20 atoms, 32 k-points): 22 s on 16 vCPUs (AMD EPYC).", "Our DFT code, DD-RSH-CAM's screened stand-in single point with band energies (20 atoms, 32 k-points, bands at 1 k-point): 36 s on 16 vCPUs (AMD EPYC).", "Our DFT code, r²SCAN single point (20 atoms, 50 k-points): 8 s on 4 vCPUs (AMD EPYC).", "Our DFT code, HSE06 single point with band energies (20 atoms, 32 k-points, bands at 1 k-point): 27 s on 16 vCPUs (AMD EPYC).", "Our DFT code, r²SCAN single point with band energies (20 atoms, 108 k-points, bands at 4 k-points): 10 s on 4 vCPUs (AMD EPYC).", "Our DFT code, r²SCAN DFPT Γ-point phonons, permittivity and Born charges with their ground state (20 atoms, 50 k-points, further k-points of its own for the field's response): 24 s on 16 vCPUs (AMD EPYC).", "pydefect, finite-size charge corrections, 22 runs: 2 to 5 s each on 4 vCPUs, summing to 59 s.", "Its runs, timed or not, include those on the perfect crystal, and the semilocal search for the defect's structures."]}}